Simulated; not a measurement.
{"formula": "YNiCu11", "space_group": "C2/m", "property": "optical response and colour of a metal", "method": {"name": "r²SCAN", "program": "dft", "known_error": "In our tests on 21 metals, its reflectance near 633 nm missed the measured one by 4 percentage points in the median, but by 19 to 28 in copper, TiN and AuAl₂, and in an earlier test by 38 in VN."}, "notes": ["The spectrum is that of independent particles, without local fields or spin–orbit coupling. The free electrons' damping isn't calculated, but taken as 0.1 eV. The transitions between bands are smeared by 0.1 eV, and their lifetimes, which would smooth peaks and dips, are left out.", "A reflectance is a flat surface's at normal incidence, and the colour is that of its mirror reflection in daylight. They and ε are means over polarisations. The film is free-standing and has that mean ε, and the sunlight is AM1.5G. The sphere is far smaller than the wavelength, and a value for a range is a mean over photon energy.", "r²SCAN puts the filled d bands of Cu too high, so any transitions from them begin too low, in a true metal by some tenths of an eV.", "The lowest plasmon is taken as the first energy at which ε₁ rises through zero with an ε₂ under 2, or under 5 if that zero is sharp. The strongest peak of energy loss can lie far higher. Over 8 eV ε₁ often grazes zero, so the plasmon can be many eV wide, and another zero could have counted. Its energy hasn't been tested against measurement."], "structure": {"cell": {"a": 4.776, "b": 11.832, "c": 6.327, "beta": 111.51}, "sites": [["Y", "2a", 0, 0, 0], ["Ni", "2c", 0, 0, 0.5], ["Cu", "2d", 0, 0.5, 0.5], ["Cu", "4e", 0.25, 0.25, 0], ["Cu", "8j", 0.1127, 0.3883, 0.2247], ["Cu", "8j", 0.1711, 0.1764, 0.3569]], "relaxed_in": "r²SCAN", "starting_structure": "a calculated one from the Alexandria database"}, "values": {"unscreened_plasma_energy_of_free_electrons_eV": 5.09, "least_unscreened_plasma_energy_over_polarisations_eV": 4.23, "polarisation_of_plasmon_and_onset": "in the direction in which the crystal conducts best", "lowest_plasmon_eV": 8.11, "interband_onset_eV": null, "reflectance_percent": {"450 nm": 57, "550 nm": 64, "633 nm": 66, "650 nm": 67}, "permittivity_at_633_nm": {"ε1": -11, "ε2": 16}, "interband_ε2": {"0.5 eV": 120, "0.75 eV": 80, "1 eV": 40, "1.25 eV": 26, "1.5 eV": 20, "2 eV": 16, "3 eV": 11, "5 eV": 4.7}, "plasmonic_quality_−ε1/ε2_at_633_nm": 0.66, "colour_CIELAB": {"L*": 84, "a*": 0, "b*": 5, "C*": 5}, "sunlight_absorbed_by_an_opaque_piece_percent": 28, "daylight_through_a_10_nm_film_percent": 27, "width_of_hyperbolic_range_eV": 0.0, "absorption_of_a_small_sphere_in_water_um2_per_um3": {"400 to 700 nm": 19, "700 to 1350 nm": 3.6}, "mean_interband_ε2_from_800_to_2500_nm": 52}, "ground_state": {"method": "r²SCAN", "program": "dft", "energy_above_hull_meV_per_atom": 22, "magnetic_order": "none"}, "notes_on_the_results": {"notes": ["The free electrons' plasma energy is 5.09 eV (5.5 along c, 5.4 along b and 4.2 perpendicular to the bc plane). The plasmon is given for light polarised in the direction in which the crystal conducts best. With the transitions between bands, the lowest plasmon lies at 8.11 eV, where that polarisation's ε₁ rises through zero and ε₂, with the free electrons' part, is 2.0.", "For light polarised in the direction in which the crystal conducts best, the ε₂ of the transitions between bands is already over 1 at 0.3 eV, the lowest energy that is looked at, so no onset is given. A clear window, in which it stays under 1 just above the plasmon, is looked for only where the plasmon lies under 5 eV.", "At 633 nm, depending on the polarisation, the reflectance runs from 65 to 67%, a contrast of 2 points.", "The absorption of a small sphere of it in water has no strong, clear peak between 0.5 and 5 eV, but rises to 98 μm² per μm³ by 5 eV. The sphere's plasmon needs ε₁ near −3.5 and a small ε₂."]}, "run_times": {"this_property": ["r²SCAN single point with independent-particle optics (13 atoms, 420 k-points, 184 bands, k·p interpolation between the k-points): 65 s on 16 vCPUs (AMD EPYC)."]}}